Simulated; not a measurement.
{"formula": "ZnGa2O4", "space_group": "Imma", "property": "point defect", "of": {"defect": "Li on Zn's site"}, "method": {"name": "HSE06 supercell at one k-point, with the atoms held where r²SCAN left them after a search in PBEsol, and corrected for its size", "program": "VASP 6.6.1, with our DFT code for the band gap and the permittivities, and pydefect 0.10.1 for the correction", "known_error": "Only two deep acceptors' levels were checked, which were 0.06 and 0.13 eV deeper than measured; it binds localised holes less deeply than our study in r²SCAN, by up to 2 eV in the widest gaps."}, "notes": ["Charges from +1 to −1 were calculated, in a supercell of 84 atoms whose images lie 10.2 Å apart. There, at one mean-value k-point, away from Γ, VASP relaxed eight defect structures with PBEsol, and then, with r²SCAN, the best at each charge that the defect held. A relaxation stops, often at its first step in the second functional, once it is predicted to gain under 4 meV more in the first or 8 meV in the second, and that gain is counted. One that runs out of steps may have up to 50 meV left. The size correction (after Kumagai and Oba) uses a static permittivity of 10.8 to 11.9 by axis.", "Only the nearest neighbours are listed, so longer bonds may be left out.", "The remaining notes are on the crystal's structure and ground state.", "The gap of an oxide of Zn, Cd, In or tetravalent Sn in r²SCAN is often half the real one."], "caution": "Some of these results are doubtful; see the notes after them.", "values": {"host_band_gap_eV": 3.36, "stable_charges": [0, -1], "further_charges_may_be_stable": true, "transition_levels": [{"charges": "0/-1", "above_valence_band_eV": null, "below_conduction_band_eV": null}]}, "structure": {"cell": {"a": 5.811, "b": 5.934, "c": 8.328}, "sites": [["Zn", "4c", 0.25, 0.25, 0.25], ["Ga", "4a", 0, 0, 0], ["Ga", "4e", 0, 0.25, 0.6347], ["O", "8h", 0, 0.005, 0.2354], ["O", "8i", 0.2352, 0.25, 0.9979]], "relaxed_in": "r²SCAN", "starting_structure": "a guess, made by putting other elements into another crystal's structure, and relaxing or resizing it with learned potentials"}, "ground_state": {"method": "r²SCAN", "program": "our DFT code", "energy_above_hull_meV_per_atom": 57, "magnetic_order": "none"}, "notes_on_the_results": {"notes": ["VASP then ran HSE06 on two of the defect's structures and on the perfect cell, with the atoms held. Those are the states that were stable in r²SCAN or might become so, and the hybrid hasn't tested any other charge. The valence-band top is the perfect cell's highest level, moved by r²SCAN's step from its k-point to the true top, and the gap of 3.4 eV is HSE06's by our DFT code.", "As the Fermi level rises through the gap, the defect's charge goes from 0 to −1. (0/−1) isn't settled: at a charge of 0, the study in r²SCAN, with self-interaction taken out, traps its hole, and the hybrid binds it less than that study does, and by under 0.6 eV if at all, on a structure from that study. It isn't known whether the defect can turn positive.", "Counting from the valence-band top, the study from r²SCAN's energies, in the same gap, has (0/−1) at 0.80 eV. That study's energy at a charge of 0 isn't plain r²SCAN's, whose self-interaction tends to spread a carrier. The trapped hole's energy is taken from its orbital, as calculated in the same structure without that carrier.", "At a charge of −1, it has 6 O at 2.04 to 2.10 Å, where Zn had 6 O at 2.06 to 2.10 Å.", "With self-interaction taken out, the study in r²SCAN traps a hole 0.80 eV from the valence-band top, at a charge of 0. Methods can differ by half an eV or more on such a carrier, even on one structure.", "These further numbers aren't settled. A state at a charge of 0 isn't counted, since a carrier is bound less than in r²SCAN with its self-interaction taken out. If it is counted, then by HSE06's own states, at 0 and −1, (0/−1) lies 0.35 eV above the valence-band top. The energy of so spread a hole depends on the cell. At its one k-point, the perfect crystal's highest filled level lies 0.20 eV below the valence-band top, and the hole gains up to 0.15 eV by exchange with itself.", "No starting structure put a second hole into the first one's distortion, so a state with two may lie lower than any here, which would deepen its level or add one.", "HSE06 often makes so wide a gap too narrow, by a few tenths of an eV or, in the widest, by over 2 eV, so levels may lie further from one edge or both than is given, and one just inside the true gap may be missed.", "The remaining notes are on the crystal's structure and ground state.", "The crystal lies 57 meV per atom above another structure of this formula, one from the Materials Project in space group Fd-3m."]}, "run_times": {"this_property": ["Our DFT code, r²SCAN single point (14 atoms, 4×4×4 k-mesh): 8 s on 4 vCPUs (AMD EPYC).", "Our DFT code, HSE06 single point (14 atoms, 4×4×4 k-mesh): 16 s on 16 vCPUs (AMD EPYC).", "Our DFT code, r²SCAN single point with band energies (14 atoms, 5×5×5 k-mesh, bands at 4 k-points): 12 s on 4 vCPUs (AMD EPYC).", "Our DFT code, r²SCAN DFPT Γ-point phonons, permittivity and Born charges with their ground state (14 atoms, 5×5×5 k-mesh, further k-points of its own for the field's response): 43 s on 16 vCPUs (AMD EPYC).", "pydefect, finite-size charge corrections, 15 runs: 2 to 4 s each on 4 vCPUs, summing to 38 s.", "Its runs, timed or not, include those on the perfect crystal, and the semilocal search for the defect's structures."]}}